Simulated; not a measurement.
{"formula": "BaRhZn2", "space_group": "R3m", "property": "relaxed structure and formation energy", "method": {"name": "r²SCAN", "program": "dft", "known_error": "On alloys and other crystals with few anions or none in our tests, it missed measured formation enthalpies by 0.05 eV per atom and volumes by 1.5% on average. Its competing phases and elements may have used any of our builds. Put on one zero, their energies agreed within 0.13 meV per atom in nine of ten, but about one magnetic run in fifty ended in another state."}, "notes": ["A learned potential took the relaxation's first steps, and DFT finished it. No distortion of lower symmetry was looked for, except any that an order of spins or orbitals brings, so the crystal may be unstable against one.", "The hull is built from a list of measured and predicted phases of these elements, in the same method. Most of those were relaxed by a learned potential and then loosely by DFT, which in a few left the potential's cell as it was.", "In our tests the cohesive energies of 22 transition metals missed by 0.4 eV per atom on average, and a compound carries its elements' errors in proportion.", "The states at the Fermi level are averaged over about 0.1 eV.", "A label such as Zn1 counts that element's sites, in the structure's order.", "The formation energy is relative to bcc Ba, fcc Rh and hcp Zn."], "structure": {"cell": {"a": 4.389, "c": 16.976}, "sites": [["Ba", "3a", 0, 0, 0], ["Rh", "3a", 0, 0, 0.1865], ["Zn", "3a", 0, 0, 0.5139], ["Zn", "3a", 0, 0, 0.8136]], "relaxed_in": "r²SCAN", "before_relaxation": {"source": "a calculated one from the Alexandria database", "space_group": "R3m", "cell": {"a": 4.43, "c": 17.139}, "sites": [["Ba", "3a", 0, 0, 0], ["Rh", "3a", 0, 0, 0.1902], ["Zn", "3a", 0, 0, 0.5163], ["Zn", "3a", 0, 0, 0.8113]]}}, "values": {"formation_energy_eV_per_atom": -0.383, "energy_above_hull_meV_per_atom": 15, "cohesive_energy_eV_per_atom": 2.99, "band_gap_eV": 0.0, "states_at_fermi_level_per_eV_per_atom": 0.46, "unenhanced_sommerfeld_coefficient_mJ_per_K2_per_mol_of_atoms": 1.07, "density_g_per_cm3": 6.52, "volume_Å3_per_atom": 23.61, "magnetic_order": "none", "dimensions_of_bonding": 3, "is_polar": true, "nearest_neighbours_Å": {"Rh–Zn": 2.54, "Zn–Zn": 2.6, "Ba–Zn": 3.16}, "neighbours": {"Ba": "10 Zn (1 at 3.16 and 9 at 3.56 to 3.98 Å) and 4 Rh (1 at 3.17 and 3 at 3.55 Å)", "Rh": "6 Zn (3 at 2.54 and 3 at 2.62 Å) and 4 Ba (1 at 3.17 and 3 at 3.55 Å)", "Zn1": "3 Rh at 2.54 Å, 3 Zn at 2.60 Å and 6 Ba (3 at 3.63 and 3 at 3.98 Å)", "Zn2": "3 Zn at 2.60 Å, 3 Rh at 2.62 Å and 4 Ba (1 at 3.16 and 3 at 3.56 Å)"}, "lowest_mixture_of_other_formulas": [{"formula": "BaRhZn3", "space_group": "Imma", "share_of_atoms": 0.5, "formation_energy_eV_per_atom": -0.397, "structure_is_from": "OQMD"}, {"formula": "BaRh2Zn3", "space_group": "Cmcm", "share_of_atoms": 0.3, "formation_energy_eV_per_atom": -0.432, "structure_is_from": "OQMD"}, {"formula": "Ba2RhZn", "space_group": "P6_3/mmc", "share_of_atoms": 0.2, "formation_energy_eV_per_atom": -0.351, "structure_is_from": "OQMD"}], "energy_above_that_mixture_meV_per_atom": 15}, "notes_on_the_results": {"notes": ["Another structure of this formula, one from Alexandria in space group Cmcm, lies 3 meV per atom below the crystal, which counts as a tie, and its volume is about 3% smaller.", "No lower state came from starting with parallel or opposed spins."]}, "run_times": {"relaxation_and_ground_state": ["The learned potential PET-MAD, first guess at the structure, which DFT may not use (4 atoms): 13 s on 4 vCPUs (Intel Xeon).", "r²SCAN single point, 8 runs: from 7 s (4 atoms, 320 k-points, light settings) to 24 s (8 atoms, 160 k-points, spin-polarised, light settings) on 4 vCPUs (AMD EPYC), summing to 95 s.", "r²SCAN single point (8 atoms, 256 k-points, spin-polarised, light settings): 11 s on 16 vCPUs (AMD EPYC).", "r²SCAN relaxation (4 atoms, 500 k-points, 6 steps): 15 s on 4 vCPUs (AMD EPYC).", "r²SCAN relaxation (4 atoms, 2,560 k-points, 4 steps): 14 s on 16 vCPUs (AMD EPYC).", "r²SCAN single point with band energies (4 atoms, 675 k-points, bands at 264 k-points): 28 s on 4 vCPUs (AMD EPYC).", "Together these used 17 vCPU-minutes."]}}